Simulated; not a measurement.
{"subject": "SiGe with Bi on 3.7% of the Ge sites (8.7×10²⁰ cm⁻³)", "series": ["Dopants on 3.7% of the Ge sites of SiGe (8.7×10²⁰ cm⁻³)", "Bi on Ge in SiGe"], "host": {"name": "SiGe", "space_group": "F-43m", "conventional_vectors_ang": {"a": [5.547, 0.0, 0.0], "b": [0.0, 5.547, 0.0], "c": [0.0, 0.0, 5.547]}, "about": "Its lattice was relaxed beforehand in our DFT code, with r²SCAN. It's an ordered model of an alloy whose real crystals are usually disordered.", "conduction_edge_at": "0.83 of the way from Γ to X", "valence_edge_at": "Γ"}, "cell": {"about": "One neutral dopant in a periodic cell with the undoped lattice, so the dopants form an ordered array, all of them substitutional, with no pairs, clusters or compensating defects. It doesn't show whether so much can be dissolved, or how much of it would be active in a real sample. In particular, one neutral dopant can't form a negative DX centre by taking another's electron.", "formula": "Ge26Si27Bi", "nearest_dopants_apart_ang": 11.8, "vectors_ang": [[0.0, 8.32, 8.32], [8.32, 0.0, 8.32], [8.32, 8.32, 0.0]]}, "structure": {"method": "r²SCAN in VASP 6.6.1 (our patched build), on a k-mesh of 3×3×3, through Γ, with our own optimiser. PBEsol first relaxed 6 starts with no symmetry in a cell of 64 atoms: the dopant on its site, with its neighbours moved out or in, with a bond broken in either of two ways, and shaken. r²SCAN then relaxed the lowest few there, each with the symmetry that it nearly had, and the best once more with no symmetry and a bond stretched. The lowest, and up to three others that might be lower at this concentration, were then relaxed in this cell. A form with less symmetry is taken only if it's lower by about 0.03 eV. In r²SCAN, a dopant whose valence differs from the replaced atom's began with a moment, and unless one is given lost it, or was lower without it. A hybrid's own relaxation, which wasn't run, might trap a carrier that this leaves free.", "site": "Ge site, beside 4 Si", "point_group": "-43m", "keeps_the_site's_symmetry": true, "dopant's_move_ang": 0.0, "bonds_ang": ["Si 2.623", "Si 2.623", "Si 2.623", "Si 2.623"], "the_replaced_atom's_bonds_ang": ["Si 2.402", "Si 2.402", "Si 2.402", "Si 2.402"], "atoms_near_the_dopant_ang": ["Bi 0.000 0.000 0.000", "Si 1.514 -1.514 -1.514", "Si -1.514 1.514 -1.514", "Si -1.514 -1.514 1.514", "Si 1.514 1.514 1.514", "Ge 2.801 2.801 -0.016", "Ge -2.801 -2.801 -0.016", "Ge 2.801 -0.016 2.801", "Ge 0.016 -2.801 2.801", "Ge -2.801 -0.016 -2.801", "Ge 0.016 2.801 -2.801", "Ge -0.016 2.801 2.801", "Ge -2.801 0.016 2.801", "Ge -2.801 2.801 0.016", "Ge -0.016 -2.801 -2.801", "Ge 2.801 0.016 -2.801", "Ge 2.801 -2.801 0.016"]}, "lattice_strain": {"method": "r²SCAN in VASP 6.6.1 (our patched build): the doped cell's stress, less the undoped cell's and corrected for the plane waves' cutoff and the forces left on its atoms, over the host's stiffness. This is the strain that would free the cell, to first order, averaged over the dopant's orientations. It includes the free carriers' own effect. The bands below are at the undoped lattice, and the gap's further change is the undoped host's under this strain, in r²SCAN.", "known_error": "Against measured lattices, for 17 dopants in Si, Ge, diamond, GaAs, GaSb and two oxides, the median error in the strain over the dopants' density was 0.25 Å³, or 9%, with every sign right, which passed our check. In those oxides, Nb's in SrTiO₃ was 1% too large, and Sn's in In₂O₃ 37% too small. It has no layered host.", "mean_linear_strain_percent": 0.388, "linear_strain_over_the_dopants'_density_ang3": 4.47, "gap's_further_change_eV": 0.018}, "bands": {"method": "Each method is a self-consistent run in VASP 6.6.1 (our patched build) on the structure above, with a Gaussian smearing of 0.08 eV and no spin–orbit coupling. Our own script unfolds its orbitals by projecting them on the host's Bloch states. A doped cell's band edge is where most of the weight of the host's edge state has gone, so the dopant's own states may lie in the gap beyond it. Where the dopant splits degenerate states, an edge or valley is the mean of those that fold onto one k-point of the cell. Changes are from the same cell with no dopant, and an edge's own shift is against the mean potential at the cores of the host's atoms beyond the dopant's neighbours. A share on an atom is that of the weight within all the atoms' spheres. Carriers count as free where over half of their orbital (or 35%, if that gives a whole number of them) lies on the host's few states nearest the edge, or nearly all on its nearest dozen, and the edge itself holds some. Two filled orbitals that share one such state evenly count as one. The plane waves reach 330 eV, with the PAW files Bi_d_GW, Ge_GW and Si_GW. The undoped host's Fermi surface for that many carriers comes from fine k-meshes of its primitive cell, in the same method, at 0 K, and gives the rigid bands' values. The unfolded band's shift and slope at 4 pairs of k-points then give the values with the dopant, and those with the same carriers in a uniform background in its place. Those points lie away from the array's Bragg planes, on HSE06's surface for the nearest of 0.5, 1, 2 or 3 carriers in the cell. An ordered array also slows an orbital just by mixing in the host's states that it folds nearby, as a random alloy wouldn't. So the slope is divided by that which the same mixture of up to 14 of the nearest would have in the rigid bands. The Fermi level and the edges keep the array's repulsion between those states, except among nearly level ones, whose mean is taken. The optical mass is ne²/ε₀ωp², with ωp unscreened, so a measured plasma edge lies lower by about √ε∞. It has no enhancement by phonons. None of these functionals has the carriers' dynamical screening, which narrows a real doped crystal's gap, and only the hybrid has part of their exchange. The array folds host states near the conduction edge onto each other, and the dopant's self-consistent potential mixes them. The scattering potential is the root-mean-square matrix element between those that first become nearly level, about 0.12 eV from the edge and 1.07 Å⁻¹ apart, times the cell's volume. Where a second band is nearly level at the same wavevector, the mean includes the element with it too, which may be zero by symmetry. In the Born approximation the rate of scattering between them goes as its square. It isn't a mobility, and says nothing of scattering between other states. It's left out where the dopant mixes them strongly with further levels.", "known_error": "The masses missed our check against measured plasma energies: for 10 pairs of host and dopant, HSE06's median error was 32%, and the meta-GGAs' 19 to 34%. In HSE06, Mo in In₂O₃ got no mass, and counts as a miss. P in Ge was within 1%, Sn in In₂O₃ about 10% too light, C in GaAs 45% too heavy, and Nb in SrTiO₃ 65% too light. Two labs' masses for Al in ZnO themselves differ by a factor of 1.8. The rise of the absorption edge, or of the Fermi level over the valence edge, missed our check: for 10 donors in oxides and GaN, HSE06's was always above the measured one, by a median of 0.24 eV, or 82%, and the meta-GGAs' by 0.23 to 0.29 eV. It had the right order in 39 of the 41 pairs of one lab's samples that differ by over 0.05 eV. The gap's narrowing by carriers missed our check: for Si in β-Ga₂O₃ and Zn in GaAs, HSE06 gave only about 12% of that inferred from measurements, and the meta-GGAs about 5%. In our tests on F in ZnO and Al in Si, a cutoff of 620 eV with finer grids moved the meta-GGAs' change of gap, Fermi level and mass by at most 1%. For Al in 54 atoms of Si, a finer k-mesh moved HSE06's by 3%, 1% and under 1%. The array's shape matters. For 147 dopants in two shapes of cell, scaled to one concentration, r²SCAN's change of gap differed by a median of 0.012 eV (28% of it), and for one in ten by over 0.04 eV, or more than its own size. Between two shapes of cell, for 120 donors and acceptors in r²SCAN, the dopant's effect on the Fermi level differed by a median of 0.006 eV (2% of its depth), and for one in ten by over 0.04 eV (9%). Its effect on the mass differed by under 4% of the mass for nine in ten.", "HSE06, a screened hybrid": {"k_mesh": "2×2×2, through Γ", "spin": "It was run without spin.", "outcome": "Each dopant gives 1 free electron to the host's conduction band, or 8.7×10²⁰ cm⁻³.", "undoped_gap_eV": 1.1, "gap_change_eV": -0.084, "conduction_edge": {"shift_eV": -0.109, "weight_kept_percent": 94, "on_the_dopant_percent": 5.5}, "valence_edge": {"shift_eV": -0.026, "weight_kept_percent": 99, "on_the_dopant_percent": 3.4}, "next_valleys": [{"band": "conduction", "at": "L", "from_the_edge_when_undoped_eV": 0.43, "change_eV": 0.033}], "free_electrons": {"with_the_dopant": {"fermi_level_above_the_conduction_edge_eV": 0.267, "fermi_level_above_the_valence_edge_eV": 1.284, "optical_mass_in_electron_masses": 0.361, "unscreened_plasma_energy_eV": 1.82}, "undoped_in_a_uniform_background": {"gap_change_eV": -0.036, "fermi_level_above_the_conduction_edge_eV": 0.269, "optical_mass_in_electron_masses": 0.359, "unscreened_plasma_energy_eV": 1.83}, "undoped_with_rigid_bands": {"fermi_level_above_the_conduction_edge_eV": 0.269, "optical_mass_in_electron_masses": 0.365, "unscreened_plasma_energy_eV": 1.81, "states_at_the_fermi_level_per_eV_cm3": 5.2e+21}}, "band_at_the_fermi_surface": {"slope_over_the_undoped_band's": 1.01, "at_each_pair_of_k_points": [1.05, 1.01, 1.0, 1.0], "with_only_the_seven_nearest_put_down_to_the_array": 1.0, "with_the_array's_own_slowing": 0.96, "weight_kept_percent": 94, "on_the_dopant_percent": 5.6, "mostly_in_its_shell": "s", "on_the_replaced_atom_when_undoped_percent": 2.0}, "scattering_potential_for_electrons_eV_ang3": 53.0}, "r²SCAN, a meta-GGA": {"k_mesh": "6×6×6, through Γ", "spin": "It was run without spin.", "outcome": "Each dopant gives 1 free electron to the host's conduction band, or 8.7×10²⁰ cm⁻³.", "undoped_gap_eV": 0.774, "gap_change_eV": -0.053, "conduction_edge": {"shift_eV": -0.082, "weight_kept_percent": 95, "on_the_dopant_percent": 5.0}, "valence_edge": {"shift_eV": -0.029, "weight_kept_percent": 99, "on_the_dopant_percent": 3.3}, "next_valleys": [{"band": "conduction", "at": "L", "from_the_edge_when_undoped_eV": 0.421, "change_eV": 0.011}], "free_electrons": {"with_the_dopant": {"fermi_level_above_the_conduction_edge_eV": 0.257, "fermi_level_above_the_valence_edge_eV": 0.977, "optical_mass_in_electron_masses": 0.377, "unscreened_plasma_energy_eV": 1.78}, "undoped_in_a_uniform_background": {"gap_change_eV": -0.01, "fermi_level_above_the_conduction_edge_eV": 0.26, "optical_mass_in_electron_masses": 0.374, "unscreened_plasma_energy_eV": 1.79}, "undoped_with_rigid_bands": {"fermi_level_above_the_conduction_edge_eV": 0.26, "optical_mass_in_electron_masses": 0.375, "unscreened_plasma_energy_eV": 1.79, "states_at_the_fermi_level_per_eV_cm3": 5.3e+21}, "rigid_bands'_change_with_spin_orbit_coupling": {"fermi_level's_depth_eV": 0.0, "optical_mass_percent": 0}}, "band_at_the_fermi_surface": {"slope_over_the_undoped_band's": 1.0, "at_each_pair_of_k_points": [1.02, 1.0, 0.99, 0.99], "with_only_the_seven_nearest_put_down_to_the_array": 0.98, "with_the_array's_own_slowing": 0.94, "weight_kept_percent": 94, "on_the_dopant_percent": 5.3, "mostly_in_its_shell": "s", "on_the_replaced_atom_when_undoped_percent": 2.0}, "scattering_potential_for_electrons_eV_ang3": 46.0}, "TASK, a meta-GGA made for band gaps": {"k_mesh": "6×6×6, through Γ", "spin": "It was run without spin.", "outcome": "Each dopant gives 1 free electron to the host's conduction band, or 8.7×10²⁰ cm⁻³.", "undoped_gap_eV": 1.105, "gap_change_eV": -0.093, "conduction_edge": {"shift_eV": -0.122, "weight_kept_percent": 91, "on_the_dopant_percent": 6.3}, "valence_edge": {"shift_eV": -0.028, "weight_kept_percent": 99, "on_the_dopant_percent": 3.4}, "next_valleys": [{"band": "conduction", "at": "L", "from_the_edge_when_undoped_eV": 0.541, "change_eV": 0.034}], "free_electrons": {"with_the_dopant": {"fermi_level_above_the_conduction_edge_eV": 0.26, "fermi_level_above_the_valence_edge_eV": 1.272, "optical_mass_in_electron_masses": 0.363, "unscreened_plasma_energy_eV": 1.82}, "undoped_in_a_uniform_background": {"gap_change_eV": -0.029, "fermi_level_above_the_conduction_edge_eV": 0.263, "optical_mass_in_electron_masses": 0.357, "unscreened_plasma_energy_eV": 1.83}, "undoped_with_rigid_bands": {"fermi_level_above_the_conduction_edge_eV": 0.265, "optical_mass_in_electron_masses": 0.36, "unscreened_plasma_energy_eV": 1.82, "states_at_the_fermi_level_per_eV_cm3": 5e+21}}, "band_at_the_fermi_surface": {"slope_over_the_undoped_band's": 0.99, "at_each_pair_of_k_points": [1.03, 0.99, 0.98, 0.98], "with_only_the_seven_nearest_put_down_to_the_array": 0.97, "with_the_array's_own_slowing": 0.91, "weight_kept_percent": 90, "on_the_dopant_percent": 6.4, "mostly_in_its_shell": "s", "on_the_replaced_atom_when_undoped_percent": 2.0}}, "LAK, a meta-GGA made for gaps and bonding": {"k_mesh": "6×6×6, through Γ", "spin": "It was run without spin.", "outcome": "Each dopant gives 1 free electron to the host's conduction band, or 8.7×10²⁰ cm⁻³.", "undoped_gap_eV": 1.111, "gap_change_eV": -0.066, "conduction_edge": {"shift_eV": -0.092, "weight_kept_percent": 92, "on_the_dopant_percent": 6.3}, "valence_edge": {"shift_eV": -0.026, "weight_kept_percent": 99, "on_the_dopant_percent": 3.4}, "next_valleys": [{"band": "conduction", "at": "L", "from_the_edge_when_undoped_eV": 0.451, "change_eV": 0.011}], "free_electrons": {"with_the_dopant": {"fermi_level_above_the_conduction_edge_eV": 0.248, "fermi_level_above_the_valence_edge_eV": 1.293, "optical_mass_in_electron_masses": 0.387, "unscreened_plasma_energy_eV": 1.76}, "undoped_in_a_uniform_background": {"gap_change_eV": -0.004, "fermi_level_above_the_conduction_edge_eV": 0.252, "optical_mass_in_electron_masses": 0.382, "unscreened_plasma_energy_eV": 1.77}, "undoped_with_rigid_bands": {"fermi_level_above_the_conduction_edge_eV": 0.252, "optical_mass_in_electron_masses": 0.382, "unscreened_plasma_energy_eV": 1.77, "states_at_the_fermi_level_per_eV_cm3": 5.5e+21}}, "band_at_the_fermi_surface": {"slope_over_the_undoped_band's": 0.99, "at_each_pair_of_k_points": [1.02, 0.99, 0.98, 0.98], "with_only_the_seven_nearest_put_down_to_the_array": 0.97, "with_the_array's_own_slowing": 0.91, "weight_kept_percent": 92, "on_the_dopant_percent": 6.5, "mostly_in_its_shell": "s", "on_the_replaced_atom_when_undoped_percent": 2.0}}, "agreement": "The methods agree on the number of free carriers. At the undoped lattice the gap narrows in HSE06, r²SCAN, TASK and LAK. Against the rigid bands', the optical mass changes by no more than 8% in HSE06, r²SCAN, TASK and LAK."}, "run_times": ["PBEsol relaxation of a doped cell in VASP, 6 runs (64 atoms): 140 to 347 s each on 8 vCPUs (AMD EPYC, Intel Xeon).", "r²SCAN relaxation of a doped cell in VASP (64 atoms): 328 s on 16 vCPUs (AMD EPYC).", "r²SCAN relaxation of a doped cell in VASP (64 atoms): 1,310 s on 32 vCPUs (AMD EPYC).", "r²SCAN relaxation of a doped cell in VASP (54 atoms): 831 s on 8 vCPUs (AMD EPYC).", "r²SCAN bands of the doped cell in VASP (54 atoms): 767 s on 16 vCPUs (AMD EPYC).", "r²SCAN stress of the doped cell in VASP (54 atoms): 774 s on 16 vCPUs (Intel Xeon).", "r²SCAN stress of the undoped cell in VASP (54 atoms): 821 s on 16 vCPUs (AMD EPYC).", "r²SCAN bands of the undoped cell in VASP (54 atoms): 1,345 s on 16 vCPUs (Intel Xeon).", "r²SCAN bands of the undoped cell with carriers in a uniform background in VASP (54 atoms): 605 s on 16 vCPUs (AMD EPYC).", "TASK bands of the doped cell in VASP (54 atoms): 513 s on 16 vCPUs (AMD EPYC).", "TASK bands of the undoped cell in VASP (54 atoms): 655 s on 16 vCPUs (Intel Xeon).", "TASK bands of the undoped cell with carriers in a uniform background in VASP (54 atoms): 529 s on 16 vCPUs (AMD EPYC).", "LAK bands of the doped cell in VASP (54 atoms): 728 s on 16 vCPUs (AMD EPYC).", "LAK bands of the undoped cell in VASP (54 atoms): 825 s on 16 vCPUs (AMD EPYC).", "LAK bands of the undoped cell with carriers in a uniform background in VASP (54 atoms): 669 s on 16 vCPUs (AMD EPYC).", "HSE06 bands of the doped cell in VASP (54 atoms): 2,661 s on 32 vCPUs (AMD EPYC).", "HSE06 bands of the undoped cell in VASP (54 atoms): 1,030 s on 32 vCPUs (Intel Xeon).", "HSE06 bands of the undoped cell with carriers in a uniform background in VASP (54 atoms): 1,453 s on 32 vCPUs (AMD EPYC)."]}